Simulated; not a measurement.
{"formula": "V3Ru4Zn", "space_group": "Pmmm", "property": "magnetic moments under pressure", "method": {"name": "r²SCAN, from cells of slightly less and more volume with the shape and atoms relaxed, at 0 K", "program": "dft", "known_error": "In our tests of r²SCAN on three strongly magnetic metals, the net moment's fall with pressure was within 12% of the measured one in two of them, but three times too small in YFe₂, and in 29 crystals whose d ln m/d ln V was 1 or more, another meta-GGA found no magnetic order in half, and typically differed by a factor of two in the rest."}, "caution": "The crystal's structure or ground state is in some doubt; see the notes after the results.", "values": {"log_moment_slope_with_log_volume": 20.0, "hydrostatic_bulk_modulus_GPa": 247}, "structure": {"cell": {"a": 2.998, "b": 4.229, "c": 8.402}, "sites": [["V", "1a", 0, 0, 0], ["V", "2r", 0, 0.5, 0.259], ["Ru", "1f", 0.5, 0.5, 0], ["Ru", "1h", 0.5, 0.5, 0.5], ["Ru", "2s", 0.5, 0, 0.2403], ["Zn", "1c", 0, 0, 0.5]], "relaxed_in": "r²SCAN", "starting_structure": "a calculated one from the Alexandria database"}, "ground_state": {"method": "r²SCAN", "program": "dft", "energy_above_hull_meV_per_atom": 45, "magnetic_order": "ferromagnetic", "kind_of_order_is_decided_in_this_method": false}, "notes_on_the_results": {"notes": ["With 2% less and more volume (steps of 0.02 in ln V), and the shape and atoms relaxed, in the same magnetic order, the pressure changes by +5.20 and −4.70 GPa, which is a bulk modulus of 247 GPa. Each 1% of volume changes a by 0.32%, b by 0.36% and c by 0.32%.", "The integral of the spin density's size, which is 0.13 μB per atom, changes by −42.49% when squeezed and by +37.51% when stretched, so d ln m/d ln V is 20.00. The net moment changes by −0.185 and +0.156 μB per formula unit.", "The remaining notes are on the crystal's structure and ground state.", "The crystal lies 45 meV per atom above another structure of this formula, one built by analogy with a form of V₃Ru₄Si, in space group R-3m.", "The magnetic order is undecided, since the lowest states are too close to rank with confidence. DFT often gives a metal weak moments that the real one lacks, so this one's may not be real."]}, "run_times": {"this_property": ["r²SCAN relaxation in a fixed cell, 10 runs (8 atoms, 840 k-points, spin-polarised, 3 steps): 13 to 79 s each on 16 vCPUs, summing to 5.3 min."]}}